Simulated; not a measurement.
{"formula": "Cs2CoNbS4", "space_group": "P-1", "property": "magnetic ground state among collinear orders", "method": {"name": "r²SCAN+rVV10", "program": "dft", "known_error": "On insulators without a U in our tests, it told rightly whether a magnet has a net moment or is an antiferromagnet in 124 of 135, missed measured ordered moments by 0.4 μB on average, and gave an order to 9 of 22 that really have none. Its competing phases and elements may have used any of our builds. Put on one zero, their energies agreed within 0.13 meV per atom in nine of ten, but about one magnetic run in fifty ended in another state."}, "notes": ["The moments are spins alone, and a site's is that within a sphere whose radius is about 0.4 of its atom's shortest bond.", "A label such as Co2 counts that element's sites, in the structure's order.", "Without a U, the gap in r²SCAN+rVV10 of a compound with moments on an open d shell can be several times too narrow."], "caution": "Some of these results are doubtful; see the notes after them.", "structure": {"cell": {"a": 7.501, "b": 10.899, "c": 12.653, "alpha": 99.61, "beta": 94.67, "gamma": 107.91}, "sites": [["Cs", "2i", 0.0204, 0.2707, 0.1035], ["Cs", "2i", 0.1457, 0.8998, 0.6031], ["Cs", "2i", 0.3437, 0.5949, 0.3959], ["Cs", "2i", 0.4693, 0.2198, 0.897], ["Co", "2i", 0.1956, 0.4414, 0.7663], ["Co", "2i", 0.3205, 0.0639, 0.2663], ["Nb", "2i", 0.064, 0.8108, 0.2498], ["Nb", "2i", 0.4392, 0.688, 0.7496], ["S", "2i", 0.0342, 0.964, 0.1519], ["S", "2i", 0.0508, 0.6161, 0.1397], ["S", "2i", 0.1455, 0.5788, 0.6526], ["S", "2i", 0.1837, 0.2471, 0.6535], ["S", "2i", 0.3312, 0.2615, 0.3616], ["S", "2i", 0.3511, 0.9118, 0.36], ["S", "2i", 0.4516, 0.8882, 0.8473], ["S", "2i", 0.4869, 0.5482, 0.8593]], "relaxed_in": "r²SCAN+rVV10", "starting_structure": "a calculated one from the Alexandria database"}, "values": {"magnetic_order": "ferromagnetic", "kind_of_order_is_decided_in_this_method": false, "net_moment_μB_per_formula_unit": 2.0, "magnetisation_T": 0.097, "site_moments_μB": {"Co2": 1.79, "Co1": 1.8, "Nb1": -0.08, "Nb2": -0.08, "S8": 0.04, "S2": 0.04, "S6": 0.04, "S5": 0.04}, "list_of_orders_from_another_structure_or_filling": [{"order": "spins opposed in none of the Co–Co pairs at 5.62 Å, half at 7.20 Å and none at 7.45 Å", "energy_meV_per_magnetic_atom": -37}, {"order": "spins opposed in none of the Co–Co pairs at 5.62 Å, half at 7.20 Å and all at 7.45 Å", "energy_meV_per_magnetic_atom": -37}, {"order": "spins opposed in all of the Co–Co pairs at 5.62 Å, 1/4 at 7.20 Å and half at 7.45 Å", "energy_meV_per_magnetic_atom": -35}, {"order": "spins opposed in all of the Co–Co pairs at 5.62 Å, 3/4 at 7.20 Å and half at 7.45 Å", "energy_meV_per_magnetic_atom": -32}, {"order": "parallel spins", "energy_meV_per_magnetic_atom": 0}]}, "ground_state": {"method": "r²SCAN+rVV10", "program": "dft", "energy_above_hull_meV_per_atom": 0}, "notes_on_the_results": {"notes": ["By their coarse meshes of k-points, the list's energies can be several meV off.", "The crystal's relaxation began in space group Fddd with 16 atoms in the primitive cell, and didn't keep that symmetry.", "The magnetic order is undecided, since the lowest states are too close to rank with confidence. One of them has opposed spins and no net moment, and the values are for another.", "This is the lowest state found from seven collinear starts. The list's distances and energies, per Co, are from rougher runs with fewer k-points, on the structure to which parallel spins first relaxed. With the two compared states relaxed and with the full k-points, the best other state (spins opposed in none of the pairs at 5.62 Å, all at 7.20 Å and none at 7.45 Å) lies 0.1 meV per Co higher. The list leaves out further states, from +0.3 up.", "Parallel spins gain 85 meV per Co by a distortion that changes the crystal's symmetry, to which an opposed order led, and the comparison allows for that.", "The list is from before parallel spins gained 85 meV per Co, so its differences hold much of that gain, and aren't couplings of the spins."]}}